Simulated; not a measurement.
{"reaction": "InH3(NH3) → InH3 + NH3", "what": "Loss of NH3 from amminetrihydridoindium as a neutral molecule, in the gas", "ligands": {"NH3": "ammine"}, "about": "Each species is calculated as one uncharged molecule in vacuum, in its lowest form found, whatever its form in a real solid, liquid or vapour. Molecules are chosen to fill series, and some have never been made.", "series": ["Loss of NH3 from MH3(NH3) as a neutral molecule, in the gas", "Loss of L from InH3L as a neutral molecule, in the gas", "Loss of NH3 from In(NH3)Z3 as a neutral molecule, in the gas"], "method": {"program": "The DFT code, in Gaussian basis sets, with all electrons and scalar relativity (X2C).", "structures": "Shapes, conformers and spins were searched with the learned potential OrbMol-v2. The lowest few of each spin were then relaxed in PBE0-D3(BJ), which also gave the harmonic vibrations. That used x2c-TZVPPall on C and H, and the energies' basis on other atoms.", "energies": "Single points on those structures, each with a search for lower electronic states, in x2c-TZVPPall (quadruple zeta from K on) with added diffuse functions, and with no counterpoise correction. Open shells are unrestricted, and so is a singlet where that lowers it. Each species has the spin that is lowest in ωB97M-V, which is the main method. ωB97M(2) is a double hybrid.", "CCSD(T)": "On restricted Hartree–Fock orbitals, in x2c-TZVPPall, plus MP2's change on going to x2c-QZVPPall with added diffuse functions. Hf to Hg instead have cc-pwCVTZ-PP and cc-pwCVQZ-PP, with core potentials. The valence is correlated, with any shells just under it, and the rest is frozen. It isn't extrapolated to a complete basis.", "thermal_terms": "An ideal gas at 1 bar, of rigid rotors with PBE0-D3(BJ)'s unscaled harmonic vibrations. The entropy of modes under about 100 cm⁻¹ is damped by Grimme's formula. Only one conformer counts, so entropies and free energies of floppy molecules are rough. All the methods share these terms, and the spin–orbit shift.", "charges_and_bond_orders": "Intrinsic charges and spin populations come from the DFT code's own form of intrinsic atomic orbitals, and bond orders are Wiberg–Mayer indices in similar orbitals.", "spin_orbit_coupling": "Its shift is that of self-consistent two-component PBE0, in a triple-zeta basis with spin–orbit core potentials on heavy atoms. A light degenerate radical has its first-order lowering instead, and a free F, Cl or Br atom has its hydride's shift plus that lowering (an atom's from the DFT code's built-in PBE atom)."}, "check_against_measurements": "On 25 measured binding enthalpies of neutral ligands (mostly CO on transition metals, and amines and ethers on group 13), ωB97M-V is off by a mean of 13 kJ/mol (12%), and misses the marks that were set beforehand. Its changes between like molecules are 52% off, and 23 of the 27 clear ones have the right sign. The other methods' mean errors are PBE0-D3(BJ) 14% (a miss), r²SCAN-D4 17% (a miss), ωB97M(2) 27% (a miss), CCSD(T) 9.9% on 18. CCSD(T)'s leaves out 2 cases with a free Cu atom or opposed spins, withheld by a rule made after this check showed that such values can be far off.", "check_of_the_search": "Of 139 random reactions that were searched again, with 2.5 times the effort and other random starts, 0 of 263 species and 2 of 32 saddles came out over 4 kJ/mol lower. The largest fall in a barrier was 41 kJ/mol (13%). The reaction enthalpies moved by a mean of 0.1 kJ/mol (0.04%). That leaves out 1 whose repeat hadn't ended.", "products_less_reactants": {"enthalpy_at_298_K_kJ_per_mol": {"ωB97M-V": 71.9, "PBE0-D3(BJ)": 72.7, "r²SCAN-D4": 76.4, "ωB97M(2)": 74.2, "CCSD(T)": 72.0}, "agreement": "The 5 values agree on its sign. They span 4 kJ/mol, or 6% of ωB97M-V's.", "its_parts_kJ_per_mol": {"ωB97M-V electronic energy": 80.8, "spin–orbit shift": -0.2, "PBE0-D3(BJ) zero-point energy": -12.0, "heating to 298 K": 3.3}, "PBE0-D3(BJ)_entropy_at_298_K_J_per_mol_K": 119, "ωB97M-V_Gibbs_energy_at_1_bar_kJ_per_mol": {"298 K": 36, "500 K": 12, "700 K": -12}, "D3(BJ)_dispersion's_part_of_PBE0's_value_kJ_per_mol": 4.9}, "the_broken_bond_in_PBE0-D3(BJ)": {"ligand": "NH3", "distances_Å": {"In–N": 2.393}, "bond_order": 0.36, "relaxed_force_constant_N_per_m": 64, "ligand's_intrinsic_charge_e": 0.2, "ligand's_Bader_charge_e": 0.1, "electronic_energy_to_part_the_unrelaxed_fragments_kJ_per_mol": 89, "their_relaxation_afterwards_kJ_per_mol": {"the rest": -7, "the ligand": 0}}, "ceilings_on_the_rate": {"method": "A rough ceiling, as no path was searched: the equilibrium constant, times the rate at which the two products would rejoin if every collision of hard spheres 5 Å across did so, and at most kT/h. A barrier to rejoining, a change of spin or the need to line up makes the real rate lower, perhaps by powers of ten. It's the forward rate alone, in the high-pressure limit, so a small molecule at a reactor's pressure can be far slower, and a surface far faster. The rates aren't checked against measurements, and an error of 10 kJ/mol changes one 8-fold at 300 °C. The methods share their entropies, whose error can be tenfold too, and isn't in the spread.", "200 °C": {"log10_of_the_rate_per_s": {"ωB97M-V": 8.4, "PBE0-D3(BJ)": 8.3, "r²SCAN-D4": 7.9, "ωB97M(2)": 8.1, "CCSD(T)": 8.3}, "spread_across_methods_in_powers_of_ten": 0.5, "in_ωB97M-V": {"set_by": "the products' parting", "ΔH_kJ_per_mol": 70, "log10_of_the_prefactor_of_exp(−ΔH/RT)_per_s": 16.1}}, "300 °C": {"log10_of_the_rate_per_s": {"ωB97M-V": 9.7, "PBE0-D3(BJ)": 9.6, "r²SCAN-D4": 9.3, "ωB97M(2)": 9.5, "CCSD(T)": 9.7}, "spread_across_methods_in_powers_of_ten": 0.4, "in_ωB97M-V": {"set_by": "the products' parting", "ΔH_kJ_per_mol": 69, "log10_of_the_prefactor_of_exp(−ΔH/RT)_per_s": 16.0}}, "400 °C": {"log10_of_the_rate_per_s": {"ωB97M-V": 10.6, "PBE0-D3(BJ)": 10.6, "r²SCAN-D4": 10.3, "ωB97M(2)": 10.4, "CCSD(T)": 10.6}, "spread_across_methods_in_powers_of_ten": 0.3, "in_ωB97M-V": {"set_by": "the products' parting", "ΔH_kJ_per_mol": 68, "log10_of_the_prefactor_of_exp(−ΔH/RT)_per_s": 15.9}}}, "species": [{"species": "InH3(NH3)", "name": "amminetrihydridoindium", "formula": "H6InN", "spin": "singlet", "starts_relaxed": {"by the learned potential": 32, "by DFT, until clearly higher": 4}, "in_PBE0-D3(BJ)": {"bonds_to_the_centre": [{"ligand": "H", "count": 3, "distances_Å": {"In–H": 1.737}, "bond_order": 0.93, "relaxed_force_constant_N_per_m": 178, "ligand's_intrinsic_charge_e": -0.21}, {"ligand": "NH3", "count": 1, "distances_Å": {"In–N": 2.393}, "bond_order": 0.36, "relaxed_force_constant_N_per_m": 64, "ligand's_intrinsic_charge_e": 0.2}], "angles_degrees": {"H–In–H": [119], "H–In–N": [96]}, "centre's_charge_e": {"intrinsic": 0.41, "Bader": 1.12}, "dipole_moment_D": 4.67, "highest_filled_level_eV": -7.31, "orbital_gap_eV": 6.35, "zero_point_energy_kJ_per_mol": 146.1, "entropy_at_298_K_J_per_mol_K": 302, "strongest_harmonic_infrared_bands_[cm⁻¹,km/mol]": [[606, 388], [630, 273], [1165, 148], [1760, 781], [3636, 67]], "atoms_Å": "In 0.000 0.000 0.000; H 0.704 -0.203 -1.575; H -1.590 0.690 0.120; H 0.601 -0.958 1.319; N 1.194 1.996 0.565; H 0.921 2.337 1.479; H 1.010 2.729 -0.108; H 2.192 1.830 0.580"}}, {"species": "InH3", "name": "indium trihydride", "formula": "H3In", "spin": "singlet", "starts_relaxed": {"by the learned potential": 16, "by DFT, until clearly higher": 3}, "in_PBE0-D3(BJ)": {"bonds_to_the_centre": [{"ligand": "H", "count": 3, "distances_Å": {"In–H": 1.725}, "bond_order": 0.94, "relaxed_force_constant_N_per_m": 189, "ligand's_intrinsic_charge_e": -0.18}], "angles_degrees": {"H–In–H": [120]}, "centre's_charge_e": {"intrinsic": 0.55, "Bader": 1.1}, "dipole_moment_D": 0.0, "highest_filled_level_eV": -8.17, "orbital_gap_eV": 6.27, "zero_point_energy_kJ_per_mol": 43.5, "entropy_at_298_K_J_per_mol_K": 229, "strongest_harmonic_infrared_bands_[cm⁻¹,km/mol]": [[603, 333], [622, 185], [1812, 604]], "atoms_Å": "In 0.000 0.000 0.000; H -1.164 -0.651 -1.095; H 1.631 -0.562 -0.040; H -0.467 1.212 1.135"}}, {"species": "NH3", "name": "ammonia", "formula": "H3N", "smiles": "N", "spin": "singlet"}], "run_times": ["search over shapes, conformers and spins, with the learned potential OrbMol-v2, 3 runs (4 to 8 atoms): 11 to 34 s each on 4 vCPUs (AMD EPYC).", "PBE0-D3(BJ) relaxations and vibrations, in the DFT code, 3 runs (4 to 8 atoms): 7 to 143 s each on 4 vCPUs (AMD EPYC).", "single points in four functionals, with PBE0's charges and bond orders, in the DFT code, 3 runs (4 to 8 atoms): 15 to 62 s each on 4 vCPUs (AMD EPYC).", "PBE0 single points without and with spin–orbit coupling, in the DFT code, 3 runs (4 to 8 atoms): 3 to 8 s each on 4 vCPUs (AMD EPYC).", "CCSD(T) in a triple-zeta basis, and MP2 in a quadruple-zeta one, in the DFT code (8 atoms): 17 s on 8 vCPUs (AMD EPYC).", "CCSD(T) in a triple-zeta basis, and MP2 in a quadruple-zeta one, in the DFT code, 2 runs (4 atoms): 3 to 9 s each on 4 vCPUs (AMD EPYC).", "PBE0-D3(BJ) single points of the two unrelaxed fragments, in the DFT code (4 atoms): 7 s on 4 vCPUs (AMD EPYC)."]}